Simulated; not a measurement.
{"formula": "BaLa3Ru", "space_group": "C2/m", "property": "Mössbauer parameters", "of": {"nucleus": "99Ru"}, "method": {"name": "r²SCAN", "program": "dft", "known_error": "In our tests its isomer shifts missed 11 measured ones by 0.06 mm/s on average, of a range of 1.9."}, "notes": ["The parameters are for atoms at rest. Velocities are for the γ ray of 89.4 keV. The coupling is eQVzz, for the excited level's tabulated quadrupole moment Q of +231 mb (Stone, IAEA, INDC(NDS)-0833, 2021).", "The isomer shift is against Ru metal, from the density at the nucleus by a straight line that is fitted to the measured shifts of 11 sites. Four of those are complex ions, which we calculated in salts of our own choice. We haven't compared this nucleus's calculated couplings with measured ones.", "Where the asymmetry is near 1, the signs and Vzz's axis say little."], "structure": {"cell": {"a": 24.174, "b": 5.888, "c": 5.689, "beta": 103.65}, "sites": [["Ba", "4i", 0.0713, 0, 0.3182], ["La", "4i", 0.1942, 0, 0.9441], ["La", "4i", 0.3102, 0, 0.5586], ["La", "4i", 0.4304, 0, 0.1818], ["Ru", "4i", 0.3251, 0, 0.0706]], "relaxed_in": "r²SCAN", "starting_structure": "a calculated one from the Alexandria database"}, "values": {"sites": {"Ru": {"isomer_shift_mm_per_s": 0.24, "quadrupole_coupling_mm_per_s": 0.57, "Vzz_1e21_V_per_m2": 7.32, "asymmetry": 0.85, "Vzz_axis": "towards a neighbouring La"}}}, "ground_state": {"method": "r²SCAN", "program": "dft", "energy_above_hull_meV_per_atom": 77, "magnetic_order": "none", "kind_of_order_is_decided_in_this_method": false}, "notes_on_the_results": {"notes": ["By Löwdin's projections, Ru's d orbitals hold 7.51 electrons, and dxy + dx²−y² − (dxz + dyz)/2 − dz² is +0.10, with z along the axis of Vzz. These counts move charge from anions to cations, so they compare only between sites with like neighbours, and to about 0.03 electron. A positive imbalance makes Vzz more positive, but uneven p orbitals, which aren't counted, often outweigh it.", "The remaining notes are on the crystal's structure and ground state.", "The crystal's structure is within 0.1 Å of space group Imma."]}, "run_times": {"this_property": ["r²SCAN single point with electric field gradients, 2 runs (10 atoms): 34 s (504 k-points) and 61 s (1,024 k-points) on 16 vCPUs (Intel Xeon).", "r²SCAN single point (10 atoms, 243 k-points): 40 s on 16 vCPUs (Intel Xeon).", "Together these used 36 vCPU-minutes."]}}